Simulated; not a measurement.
{"formula": "Tl2Re3S6", "space_group": "C2/c", "property": "spin–orbit splittings at the band edges", "method": {"name": "r²SCAN with spin–orbit coupling", "program": "dft", "known_error": "In our tests on 11 semiconductors with no atom heavier than tellurium, r²SCAN's split-off energies were typically 5% under the measured ones (in Carrier and Wei, arXiv:cond-mat/0403409), while its gaps are usually too narrow, and its spin splittings have had only one test against measurement (Sakano et al., arXiv:1205.3005)."}, "notes": ["The bands, and so the gap, were made self-consistent with spin–orbit coupling, with no atom moved.", "The crystal has an inversion, which with time reversal keeps every level twofold, so no band's spins are split.", "Coordinates of k are in the reciprocal axes of the conventional cell.", "The remaining notes are on the crystal's structure and ground state.", "The gap in r²SCAN is typically 20 to 30% too narrow, by our tests.", "With spin–orbit coupling a gap in r²SCAN is usually too narrow, so it needn't be nearer the real one than the gap without."], "caution": "The crystal's structure or ground state is in some doubt; see the notes after the results.", "values": {"r²SCAN_gap_without_the_coupling_eV": 1.45, "r²SCAN_gap_with_the_coupling_eV": 1.32, "valence_top_at": "zone-boundary point k = (1, 0, 0)", "conduction_bottom_at": "Γ", "valence_spin_splitting_meV": 0, "valence_spin_splitting_coefficient_α_eV_Å": 0, "conduction_spin_splitting_meV": 0, "conduction_spin_splitting_coefficient_α_eV_Å": 0}, "structure": {"cell": {"a": 16.83, "b": 9.721, "c": 11.889, "beta": 90.39}, "sites": [["Tl", "4e", 0, 0.09, 0.25], ["Tl", "4e", 0, 0.7008, 0.25], ["Tl", "8f", 0.1089, 0.2458, 0.4879], ["Re", "8f", 0.158, 0.3484, 0.0215], ["Re", "8f", 0.2073, 0.1726, 0.8709], ["Re", "8f", 0.209, 0.1076, 0.085], ["S", "8f", 0.0342, 0.4732, 0.0718], ["S", "8f", 0.0865, 0.1374, 0.978], ["S", "8f", 0.1471, 0.0788, 0.6969], ["S", "8f", 0.1636, 0.4023, 0.825], ["S", "8f", 0.1675, 0.2817, 0.2159], ["S", "8f", 0.2424, 0.4556, 0.5606]], "relaxed_in": "r²SCAN", "starting_structure": "a calculated one from the Materials Project"}, "ground_state": {"method": "r²SCAN", "program": "dft", "energy_above_hull_meV_per_atom": 0, "magnetic_order": "none"}, "notes_on_the_results": {"notes": ["Without the coupling, neither edge is a threefold level that lies clear of the other bands, so no split-off energy is given.", "The remaining notes are on the crystal's structure and ground state.", "The ground state's band edges weren't searched for again with spin–orbit coupling, so its gap with that may be too wide."]}, "run_times": {"this_property": ["r²SCAN+SOC single point with band energies (44 atoms, 16 k-points, with a search for the band edges over many further k-points): 71 s on 16 vCPUs (AMD EPYC)."]}}